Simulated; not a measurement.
{"formula": "RuRhSb6", "space_group": "C2/m", "property": "electric field gradients and quadrupole couplings", "method": {"name": "r²SCAN+rVV10", "program": "dft", "known_error": "In our tests on 74 crystals, 83 quadrupole couplings of various elements lay typically 10% from the measured ones, and within 25% four times in five, though small ones can be far off."}, "notes": ["The gradients are for atoms at rest. Vzz is the tensor's principal value of largest size. A coupling is the size of eQVzz/h, for the isotope's tabulated quadrupole moment Q (Stone, IAEA, INDC(NDS)-0833, 2021). A site's number counts its element's sites in the structure's order.", "Spin–orbit coupling is left out, which can move the gradients at and beside Sb. In our tests it moved some heavy elements' by next to nothing, and Bi's in Bi₂Se₃ by over half."], "caution": "Some of these results are doubtful; see the notes after them.", "structure": {"cell": {"a": 13.1, "b": 9.279, "c": 9.276, "beta": 134.88}, "sites": [["Ru", "4e", 0.25, 0.25, 0], ["Rh", "4f", 0.25, 0.25, 0.5], ["Sb", "4i", 0.157, 0, 0.5017], ["Sb", "4i", 0.161, 0, 0.8169], ["Sb", "8j", 0.0016, 0.3446, 0.6607], ["Sb", "8j", 0.1552, 0.1591, 0.1541]], "relaxed_in": "r²SCAN+rVV10", "starting_structure": "a calculated one from the Alexandria database"}, "values": {"sites": {"Ru": {"Vzz_1e21_V_per_m2": 3.82, "asymmetry": 0.13, "isotope": "101Ru", "quadrupole_coupling_size_MHz": 42.5, "highest_NQR_line_MHz": 12.7}, "Rh": {"Vzz_1e21_V_per_m2": 2.06, "asymmetry": 0.24}, "Sb1": {"Vzz_1e21_V_per_m2": -11.1, "asymmetry": 0.69, "Vzz_axis": "along b", "isotope": "121Sb", "quadrupole_coupling_size_MHz": 146, "highest_NQR_line_MHz": 40.6}, "Sb2": {"Vzz_1e21_V_per_m2": -21.8, "asymmetry": 0.46, "Vzz_axis": "along b", "isotope": "121Sb", "quadrupole_coupling_size_MHz": 286, "highest_NQR_line_MHz": 82.6}, "Sb3": {"Vzz_1e21_V_per_m2": -17.7, "asymmetry": 0.44, "Vzz_axis": "at 14° to its shortest bond (to Ru)", "isotope": "121Sb", "quadrupole_coupling_size_MHz": 233, "highest_NQR_line_MHz": 67.5}, "Sb4": {"Vzz_1e21_V_per_m2": -17.1, "asymmetry": 0.48, "Vzz_axis": "at 17° to its shortest bond (to Ru)", "isotope": "121Sb", "quadrupole_coupling_size_MHz": 225, "highest_NQR_line_MHz": 64.7}}}, "ground_state": {"method": "r²SCAN+rVV10", "program": "dft", "energy_above_hull_meV_per_atom": 34, "magnetic_order": "none"}, "notes_on_the_results": {"notes": ["By Löwdin's projections, Sb2's p orbital along the axis of Vzz holds 1.17 electrons, and the two across it 1.01 each on average; Sb3's p orbital along the axis of Vzz holds 1.16 electrons, and the two across it 1.03 each on average; Sb4's p orbital along the axis of Vzz holds 1.16 electrons, and the two across it 1.03 each on average. These counts move charge from anions to cations, so they compare only between sites with like neighbours, and to about 0.03 electron. In our tests an imbalance of under 0.2 electron followed the gradient poorly.", "At Ru and Rh, a coarser mesh of k-points may change the gradient by up to a quarter, or by 0.04 × 10²¹ V/m² where it is small."]}, "run_times": {"this_property": ["r²SCAN+rVV10 single point with electric field gradients, 2 runs (16 atoms): 20 s (6×6×6 k-mesh) and 30 s (500 k-points) on 16 vCPUs (AMD EPYC).", "r²SCAN+rVV10 single point (16 atoms, 6×6×6 k-mesh): 55 s on 16 vCPUs (Intel Xeon).", "Together these used 28 vCPU-minutes."]}}